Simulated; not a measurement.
{"formula": "Ag2NiO2", "space_group": "R-3m", "property": "core-level shift in X-ray photoemission", "of": {"line": "Ni 2p", "reference": "NiAl, in space group 221"}, "method": {"name": "r²SCAN without a U or spin–orbit coupling, with a core electron lifted to the Fermi level on one atom in a supercell of 160 atoms, and the valence electrons relaxed (ΔSCF). Our own script subtracts the reference crystal's result", "program": "VASP 6.6.1", "known_error": "Our only tests on magnets were ten lines of Fe, Co, Ni, NiO, Co₃Sn₂S₂, CuBi₂O₄ and VN (to which r²SCAN gives moments), of which divalent Cu's lay 1.5 eV below the measured one, and the others from 0.7 below to 0.4 above, while in ionic oxides without moments most lines were about 1 eV too high."}, "notes": ["A positive shift is a higher binding energy than the reference's. The initial-state part is from the level's depth in the ground state, and the screening part is positive where the hole is screened less well than in the reference. Satellites, vibrations and surfaces are left out.", "The level's depth is from the crystal's own cell, and the screening part from two runs of the supercell with the same settings, with the hole and without. There the hole's atom is a species of its own, and the others may have softer PAW files.", "The reference was calculated at its measured structure.", "The remaining notes are on the crystal's structure and ground state.", "r²SCAN+U can choose the wrong magnetic order, or give one to a crystal that really has none."], "caution": "Some of these results are doubtful; see the notes after them.", "values": {"binding_energy_shift_eV": null, "counted_from": "the Fermi level", "reference_counted_from": "the Fermi level"}, "structure": {"cell": {"a": 2.967, "c": 23.437}, "sites": [["Ag", "6c", 0, 0, 0.2146], ["Ni", "3a", 0, 0, 0], ["O", "6c", 0, 0, 0.3788]], "relaxed_in": "r²SCAN+U (U = 2.4 eV on Ni)", "starting_structure": "a measured one from the Crystallography Open Database"}, "ground_state": {"method": "r²SCAN+U", "program": "our DFT code", "energy_above_hull_meV_per_atom": 32, "magnetic_order": "antiferromagnetic"}, "notes_on_the_results": {"notes": ["Without any hole, VASP's electrons ended with other moments or a much narrower gap, and so not in the crystal's own state. These numbers are that other state's, and aren't counted as this crystal's values.", "These are the figures that aren't counted. Ni: 852.12 eV, which is 0.68 lower than in NiAl: +0.29 from the level's depth in the ground state, and −0.97 from the screening of the hole.", "The spins were started in the crystal's antiferromagnetic order, but without its U. The reference, NiAl, is calculated with no moments allowed, so any shift includes what the moments themselves do. The calculated moment on Ni, if it is real, would split the line into a multiplet. That is left out, since the level is averaged over both spins, so a spectrum's tallest peak may lie elsewhere.", "The remaining notes are on the crystal's structure and ground state.", "The crystal comes out as a metal with its U, which suits insulators: a U favours moments, and an order of charges or orbitals that would open a gap can be missed."]}, "run_times": {"this_property": ["VASP, r²SCAN ground state with its core levels, 2 runs: 33 s (2 atoms, 8,788 k-points) and 8.0 min (10 atoms, 968 k-points, spin-polarised) on 16 vCPUs.", "VASP, r²SCAN ΔSCF core-level binding energy from a ground state and a core-hole run, 2 runs: 3.7 min (32 atoms, 4×4×4 k-mesh) and 3.2 h (160 atoms, 16 k-points, spin-polarised) on 16 vCPUs (AMD EPYC).", "Together these used 55 vCPU-hours.", "Its runs, timed or not, include those on its reference."]}}